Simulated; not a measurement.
{"formula": "Ag3Sn2Si3P6", "space_group": "I-43m", "property": "point defect", "of": {"defect": "As on P's site"}, "method": {"name": "r²SCAN supercell at one k-point, searched from several starting structures in PBEsol, corrected for its size, and set against HSE06's band edges", "program": "VASP 6.6.1, with our DFT code for the band edges and the permittivity, and pydefect 0.10.1 for the correction", "known_error": "This sort of defect wasn't checked systematically, but donors' levels deeper than 0.1 eV were 0.4 eV from measured ones on average, and anion vacancies' 0.6 eV; formation energies were 0.5 eV off for Schottky and Frenkel pairs, nearly all in halides, and a like calculation of neutral oxygen vacancies was 0.8 eV off."}, "notes": ["Charges from +2 to −2 were calculated, in a supercell of 56 atoms whose images lie 10.4 Å apart. There, at one mean-value k-point, away from Γ, VASP relaxed 15 defect structures with PBEsol, and then, with r²SCAN, the best at each charge that the defect held. A relaxation stops, often at its first step in the second functional, once it is predicted to gain under 4 meV more in the first or 8 meV in the second, and that gain is counted. One that runs out of steps may have up to 50 meV left. The size correction (after Kumagai and Oba) uses a static permittivity of 19.6, from our DFT code's perturbation theory with r²SCAN. That functional gives this crystal a direct gap of only 0.40 eV, so the permittivity is a rough one, from a coarse k-mesh that avoids the points of high symmetry.", "An electron that might trap itself beside it wasn't sought. Only the nearest neighbours are listed, so longer bonds may be left out."], "caution": "The crystal's structure or ground state is in some doubt; see the notes after the results.", "values": {"host_band_gap_eV": 0.51, "stable_charges": [0], "transition_levels": [], "formation_energy_with_fermi_level_at_valence_band_top_eV": {"0": -0.05}, "formation_energy_with_fermi_level_in_mid_gap_eV": -0.05, "growth_for_these_energies": {"favours_the_defect": "most", "chemical_potentials_from_elements_at_0_K_eV": {"As": -0.09, "P": -0.29}, "in_equilibrium_with": ["elemental Ag", "solid SiAs (structure by analogy)", "solid SiAs₂ from the Materials Project", "solid SnAs (structure by analogy)"]}}, "structure": {"cell": {"a": 10.407}, "sites": [["Ag", "12e", 0.1966, 0, 0], ["Sn", "8c", 0.2053, 0.2053, 0.2053], ["Si", "12d", 0.25, 0.5, 0], ["P", "24g", 0.1257, 0.1257, 0.6266]], "relaxed_in": "r²SCAN", "starting_structure": "a measured one from the Crystallography Open Database"}, "ground_state": {"method": "r²SCAN", "program": "our DFT code", "energy_above_hull_meV_per_atom": 0, "magnetic_order": "none"}, "notes_on_the_results": {"notes": ["Aligned by the mean electrostatic potential, HSE06's valence-band top lies 0.08 eV below r²SCAN's, and its conduction-band bottom 0.06 eV above r²SCAN's, whose gap is 0.36 eV with the supercell's settings. These values leave out spin–orbit coupling, which hardly changes the ground state's gap. Unless it is said below, a deep level stays put while those edges move, so its depth changes by that edge's shift.", "The defect is neutral at every Fermi level, with no level in the gap.", "At a charge of 0, it has 2 Si at 2.36 Å, 1 Sn at 2.68 Å and 1 Ag at 2.69 Å, where P had 2 Si at 2.26 Å, 1 Ag at 2.61 Å and 1 Sn at 2.62 Å.", "When neutral it costs about nothing, so it mixes freely with the host.", "The remaining notes are on the crystal's structure and ground state.", "In r²SCAN, a gap as narrow as this crystal's is often half the real one, or less."]}, "run_times": {"this_property": ["Our DFT code, r²SCAN single point (28 atoms, 3×3×3 k-mesh): 10 s on 4 vCPUs (Intel Xeon 6975P-C).", "Our DFT code, HSE06 single point with band energies (28 atoms, 3×3×3 k-mesh, bands at 2 k-points): 2.4 min on 16 vCPUs (AMD EPYC).", "Our DFT code, r²SCAN single point with band energies (28 atoms, 32 k-points, bands at 4 k-points): 20 s on 4 vCPUs (AMD EPYC 9R45).", "Our DFT code, r²SCAN DFPT permittivity and Born charges with their ground state (28 atoms, 3×3×3 k-mesh): 5.4 min on 16 vCPUs (AMD EPYC).", "Our DFT code, r²SCAN DFPT Γ-point phonons with their ground state (28 atoms, 3×3×3 k-mesh): 3.0 min on one H100 GPU.", "pydefect, finite-size charge corrections, 12 runs: 2 to 3 s each on 4 vCPUs (AMD EPYC), summing to 29 s.", "Its runs, timed or not, include those on the perfect crystal, and any on an element, but not those behind its hull of competing phases."]}}